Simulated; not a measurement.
{"formula": "Bi3ScS6", "space_group": "P2_1/m", "property": "band gap", "method": {"name": "HSE06, without phonons or spin–orbit coupling, but for the values that name the coupling", "program": "dft", "known_error": "In our tests on 56 compounds of Tl, Pb or Bi, HSE06 without spin–orbit coupling missed the measured gap by 0.5 eV on average, and was usually too wide."}, "notes": ["The change that spin–orbit coupling makes to the gap is from HSE06 made self-consistent with it.", "In our tests on 16 gaps under 4 eV, HSE06 with the coupling was 0.2 eV narrower than measured on average, and it can be 1 eV narrower in an ionic crystal.", "Coordinates of k are in the reciprocal axes of the conventional cell."], "values": {"band_gap_eV": 1.53, "gap_type": "indirect", "valence_top_at": "zone-boundary point k = (0.5, 0, 0)", "conduction_bottom_at": "zone-boundary point k = (0, 0, 0.5)", "least_direct_gap_eV": 1.77, "least_direct_gap_at": "zone-boundary point k = (0, 0, 0.5)", "band_gap_with_spin_orbit_eV": 1.07, "least_direct_gap_with_spin_orbit_eV": 1.29}, "structure": {"cell": {"a": 11.272, "b": 3.857, "c": 11.419, "beta": 103.52}, "sites": [["Bi", "2e", 0.088, 0.25, 0.1649], ["Bi", "2e", 0.3464, 0.25, 0.9143], ["Bi", "2e", 0.8039, 0.25, 0.5087], ["Sc", "2e", 0.4669, 0.25, 0.3221], ["S", "2e", 0.0372, 0.25, 0.3814], ["S", "2e", 0.0751, 0.25, 0.8961], ["S", "2e", 0.4037, 0.25, 0.5437], ["S", "2e", 0.5658, 0.25, 0.8749], ["S", "2e", 0.6855, 0.25, 0.2462], ["S", "2e", 0.7151, 0.25, 0.7014]], "relaxed_in": "r²SCAN+rVV10", "starting_structure": "a calculated one from the Alexandria database"}, "ground_state": {"method": "r²SCAN+rVV10", "program": "dft", "energy_above_hull_meV_per_atom": 84, "band_gap_eV": 1.16, "band_gap_with_spin_orbit_eV": 0.75, "magnetic_order": "none"}, "run_times": {"this_property": ["HSE06 single point with band energies (20 atoms, 36 k-points, bands at 4 k-points): 37 s on 32 vCPUs (AMD EPYC).", "HSE06 single point with band energies (20 atoms, 15 k-points, bands at 2 k-points): 25 s on 16 vCPUs (AMD EPYC).", "HSE06+SOC single point with band energies (20 atoms, 15 k-points, bands at 2 k-points): 3.0 min on 32 vCPUs (AMD EPYC).", "Together these used 2.1 vCPU-hours."]}}